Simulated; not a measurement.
{"material": "amorphous Ge₃₄Te₄₀Se₂₆", "family": "infrared chalcogenide glasses", "design": {"base": "Se", "second": "Ge", "second_percent": 34, "third": "Te", "third_percent": 40, "fourth": null, "fourth_percent": 0}, "nominal_atomic_percent": {"Ge": 34.0, "Se": 26.0, "Te": 40.0}, "method": "One cell of this glass, which learned potentials quenched from the melt and DFT then relaxed. One cell's values scatter about the glass's. The melts were cooled under a load, which was chosen to bring six trial glasses near their measured densities. So fast a quench leaves more disorder than a real glass has, and the composition may really crystallise or unmix. VASP then calculated the cells in r²SCAN+rVV10 at one k-point, without spin. A cell counts as relaxed if no force is over 0.15 eV/Å. A learned potential proposes how the ions follow a strain or a field, and directions in which it slides are pinned. That can leave one cell's modulus a fifth too high. The moduli are Voigt's averages, an upper bound. Neighbours are counted within 0.4 Å of the sum of their covalent radii but not across four-membered rings, and their means are over the atoms. The mean bond length averages each kind of bond's median. The formation energy is from the elements' crystals and molecules, whose runs had their own cutoff and k-meshes, with no correction. The electrons' responses are plain r²SCAN's. The spectrum is of independent electrons on a finer mesh, with the empty bands raised by HSE06's shift. Tauc's line is fitted where α is 100,000 to 400,000 per cm. The index is at 1550 nm, from that spectrum alone. The index leaves out the defects' absorption, below the Tauc gap or under 0.25 eV in r²SCAN. A nearly gapless cell's index can be a fifth from the others'.", "check_against_measurements": {"summary": "Against measurements on chalcogenide films and glasses, this method's mean error, and its root-mean-square error in a change, were: density 3% low and 4% (32 cases, and 1 with no value); Young's modulus 14% low and 20% (32 cases); index 7% high and 11% (18 cases); dielectric constant κ 4% high and 24% (8 cases, and 2 with no value); Tauc gap 22% low and 29% (27 cases). Over amorphous materials of all sorts, they were 1% high and 2% for 50 bond lengths, and 1% high and 13% for 53 coordination numbers. Between like materials the Tauc gap did no better than predicting no change. There were too few cases to judge dielectric constant κ. No formation energy or thermal conductivity was compared.", "properties": {"density": {"bar": "met", "least_change_taken_as_resolved": "10%"}, "Young's modulus": {"bar": "missed, with an error in a change of 20%, against a bar of 13% and 44% for predicting no change", "least_change_taken_as_resolved": "22%"}, "refractive index": {"bar": "missed, with an error in a change of 11%, against a bar of 3.5% and 22% for predicting no change", "least_change_taken_as_resolved": "13%"}, "mean bond length": {"bar": "missed, with an error in a change of 2.7% among films, against a bar of 2% and 22% for predicting no change", "least_change_taken_as_resolved": "4%"}, "mean coordination number": {"bar": "missed, with an error in a change of 13% (15% among films), against a bar of 10% and 69% for predicting no change", "least_change_taken_as_resolved": "17%"}}, "failed": {"Tauc gap, between like materials": "an error in a change of 29%, against a bar of 9% and 24% for predicting no change"}}, "atoms_in_the_cell": {"Ge": 34, "Se": 26, "Te": 40}, "density_g_per_cm3": 5.002, "youngs_modulus_gpa": 17.484, "mean_coordination": 2.72, "mean_bond_length_angstrom": 2.569, "formation_energy_ev_per_atom": -0.041, "static_dielectric_constant": 17.187, "refractive_index": 3.59, "tauc_gap_ev": 0.864, "bulk_modulus_gpa": 12.906, "shear_modulus_gpa": 6.861, "electronic_dielectric_constant": 10.756, "hse06_gap_between_levels_at_gamma_ev": 0.917, "failures": [], "structure_from_the_learned_potential": {"cubic_cell_side_angstrom": 14.576, "positions_angstrom": {"Ge": [[6.698, 9.587, 2.586], [1.105, 13.307, 2.854], [7.509, 0.485, 0.195], [14.263, 0.512, 9.099], [6.228, 8.651, 6.117], [13.448, 13.263, 5.787], [3.495, 8.263, 0.746], [2.671, 7.972, 5.343], [11.033, 12.761, 8.588], [0.995, 7.478, 3.492], [0.853, 6.638, 10.832], [11.045, 7.62, 12.475], [3.467, 1.583, 3.93], [10.697, 11.044, 0.085], [1.138, 4.369, 5.42], [6.062, 3.026, 12.683], [14.073, 3.243, 11.773], [11.949, 10.577, 11.391], [13.764, 14.101, 11.313], [4.015, 1.134, 0.582], [11.056, 3.116, 13.74], [8.487, 2.879, 8.894], [13.371, 6.131, 6.953], [7.131, 7.121, 12.28], [12.147, 0.707, 1.714], [5.827, 1.703, 6.574], [4.15, 13.167, 1.106], [3.223, 9.144, 11.605], [7.826, 13.874, 9.867], [1.528, 11.728, 9.783], [10.076, 3.983, 5.995], [13.11, 9.553, 9.471], [11.748, 4.911, 3.26], [12.333, 11.449, 3.013]], "Se": [[0.794, 9.679, 8.795], [5.054, 10.107, 7.566], [10.231, 4.406, 8.431], [0.391, 12.158, 11.825], [4.833, 7.016, 5.033], [0.51, 5.117, 12.766], [5.329, 13.992, 7.115], [2.272, 2.264, 5.889], [13.479, 3.861, 5.87], [2.474, 2.371, 1.968], [1.059, 8.628, 12.348], [3.711, 11.28, 10.586], [4.59, 9.399, 13.529], [1.498, 5.156, 3.212], [8.734, 12.752, 7.984], [11.695, 3.488, 11.462], [9.088, 1.235, 10.533], [7.54, 10.099, 4.729], [5.749, 2.193, 4.243], [1.592, 13.136, 0.591], [9.865, 9.42, 11.072], [12.478, 12.784, 1.053], [4.07, 7.481, 10.096], [8.205, 1.806, 6.792], [5.523, 14.422, 9.432], [12.616, 9.804, 13.499]], "Te": [[7.794, 7.363, 1.763], [0.517, 2.938, 9.405], [1.702, 6.228, 7.225], [14.141, 0.587, 3.829], [7.945, 5.582, 5.291], [9.427, 3.652, 2.602], [13.441, 7.984, 4.924], [1.661, 13.734, 8.095], [2.919, 10.456, 6.181], [5.927, 14.135, 12.786], [6.345, 8.68, 10.273], [13.028, 3.714, 0.789], [7.814, 12.254, 11.933], [10.923, 12.777, 4.757], [11.245, 13.169, 11.312], [7.641, 7.121, 7.646], [7.515, 11.386, 0.881], [0.221, 11.096, 3.962], [9.016, 4.615, 14.257], [4.262, 5.745, 1.063], [12.072, 0.492, 7.644], [8.52, 8.632, 13.982], [12.737, 7.062, 10.181], [4.429, 3.434, 7.892], [0.901, 8.195, 0.931], [6.236, 2.637, 0.95], [4.106, 9.851, 2.677], [3.503, 2.017, 12.747], [10.288, 1.012, 3.627], [4.973, 5.595, 12.985], [7.118, 13.671, 2.4], [12.226, 6.422, 1.078], [9.076, 5.583, 11.472], [11.855, 10.548, 7.406], [3.536, 13.529, 3.909], [10.992, 9.397, 2.238], [10.12, 0.652, 14.07], [14.331, 1.098, 13.275], [10.577, 6.717, 5.054], [6.354, 4.17, 9.771]]}}, "structure_relaxed_by_dft": {"cubic_cell_side_angstrom": 14.729, "positions_angstrom": {"Ge": [[6.65, 9.618, 2.689], [0.77, 13.696, 2.893], [8.218, 0.177, 1.277], [14.465, 0.489, 9.204], [6.246, 8.549, 6.2], [13.396, 13.573, 5.817], [3.464, 8.365, 0.626], [2.763, 8.127, 5.142], [11.12, 12.945, 8.726], [0.952, 7.615, 3.448], [0.868, 6.76, 10.887], [11.121, 7.723, 12.569], [3.397, 1.686, 4.021], [10.715, 11.232, 0.08], [1.145, 4.545, 5.468], [6.566, 2.066, 12.917], [14.411, 3.295, 11.813], [12.073, 10.726, 11.559], [13.944, 14.275, 11.439], [4.224, 1.068, 0.797], [11.401, 3.273, 13.684], [8.6, 2.854, 8.839], [13.805, 6.572, 7.123], [7.23, 7.285, 12.516], [12.085, 0.853, 1.492], [5.898, 1.529, 6.643], [4.046, 13.288, 1.474], [3.206, 9.229, 11.723], [7.893, 14.025, 9.995], [1.502, 11.788, 9.877], [10.365, 4.105, 5.982], [13.22, 9.697, 9.604], [12.025, 4.897, 3.206], [12.276, 11.717, 3.083]], "Se": [[0.769, 9.726, 8.925], [4.987, 9.909, 7.688], [10.381, 4.374, 8.441], [0.406, 12.3, 11.922], [4.891, 7.061, 4.906], [0.771, 5.143, 12.768], [5.477, 13.993, 7.181], [2.231, 2.446, 5.964], [13.694, 4.21, 6.259], [2.668, 2.541, 1.994], [1.035, 8.722, 12.465], [3.696, 11.33, 10.618], [4.589, 9.562, 13.632], [1.367, 5.258, 3.213], [8.833, 12.914, 8.092], [12.09, 3.722, 11.423], [9.216, 1.263, 10.524], [7.544, 10.015, 4.858], [5.744, 2.005, 4.294], [1.409, 13.519, 0.688], [10.015, 9.575, 11.208], [12.384, 13.034, 1.091], [4.064, 7.483, 10.326], [8.262, 1.776, 6.76], [5.55, 14.369, 9.582], [12.676, 10.005, 13.707]], "Te": [[7.711, 7.423, 1.76], [0.805, 2.813, 9.527], [1.914, 6.431, 7.147], [14.018, 0.824, 3.943], [8.085, 5.533, 5.34], [9.582, 3.876, 2.366], [13.551, 8.158, 4.863], [1.539, 13.709, 8.108], [3.105, 10.548, 6.117], [5.761, 14.189, 12.756], [6.336, 8.648, 10.407], [13.326, 3.881, 0.69], [8.013, 12.517, 12.091], [10.865, 13.024, 4.829], [11.367, 13.34, 11.431], [7.585, 6.942, 7.733], [7.509, 11.573, 1.19], [0.017, 11.41, 3.976], [9.236, 4.651, 14.159], [4.168, 5.858, 0.867], [12.196, 0.538, 7.815], [8.602, 8.763, 14.256], [12.833, 7.179, 10.292], [4.625, 3.433, 7.889], [0.86, 8.319, 0.89], [6.58, 2.326, 0.996], [4.019, 9.885, 2.659], [3.763, 1.845, 13.057], [9.951, 1.19, 3.26], [5.516, 5.432, 13.246], [6.647, 13.459, 3.056], [12.443, 6.497, 1.073], [9.154, 5.853, 11.477], [12.01, 10.766, 7.53], [3.161, 13.798, 4.082], [11.06, 9.608, 2.269], [10.476, 0.859, 13.918], [14.664, 1.159, 13.343], [10.672, 6.721, 5.033], [6.453, 3.891, 9.915]]}}, "run_times": ["melt and quench on a learned NEP in LAMMPS, and an anneal on PET-MAD-S 1.6, 6 runs (100 atoms): 682 to 1,798 s each on 4 vCPUs (AMD EPYC, Intel Xeon).", "r²SCAN+rVV10 relaxation in VASP, 6 runs (100 atoms): 418 to 1,902 s each on 16 vCPUs (AMD EPYC, Intel Xeon).", "r²SCAN response to a field in VASP, 4 runs (100 atoms): 1,460 to 2,860 s each on 16 vCPUs (AMD EPYC, Intel Xeon).", "r²SCAN+rVV10 force constants in VASP, 4 runs (100 atoms): 456 to 857 s each on 16 vCPUs (AMD EPYC).", "r²SCAN+rVV10 elastic constants in VASP, 6 runs (100 atoms): 778 to 1,142 s each on 16 vCPUs (AMD EPYC, Intel Xeon).", "HSE06 levels in VASP, 4 runs (100 atoms): 189 to 277 s each on 16 vCPUs (AMD EPYC, Intel Xeon).", "r²SCAN optical spectrum in VASP, 4 runs (100 atoms): 441 to 897 s each on 16 vCPUs (AMD EPYC, Intel Xeon)."]}